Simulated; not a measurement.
{"formula": "MnAu2", "space_group": "I4/mmm", "property": "surface energy and work function", "of": {"face": "(0 0 1)", "termination": "Au, with Mn at 1.40 Å beneath it as cut"}, "method": {"name": "r²SCAN on a slab", "program": "dft", "known_error": "In our r²SCAN tests on four faces of Fe and Ni, work functions were 0.25 to 1.0 eV too low, and Fe's mean surface energy matched measurement; other magnets' are untested."}, "notes": ["The slab was started in the crystal's magnetic order, and no other was tried at the face.", "The surface stress is rough: in our test on one face of a metal, it went from 0.8 to 1.9 N/m with the mesh and the thickness.", "The moments are sizes, for each element's outermost atoms, however deep those lie. Each is within a sphere whose radius is about 0.4 of its atom's shortest bond, so a change in that bond at the face changes the value by that alone.", "The cut breaks 34.9 Au–Au (2.86 Å) and 17.4 Mn–Au (2.97 Å) bonds per nm², for the two new faces together.", "The slab is bare and stoichiometric. A learned potential (PET-OMat) chose its cut and starting positions, from which r²SCAN relaxed it. A reconstruction may have been missed, and no other thickness was tried.", "The values leave out spin–orbit coupling.", "The remaining notes are on the crystal's structure and ground state.", "r²SCAN can give a metal moments that are too large, or that the real one lacks, and can choose the wrong order.", "r²SCAN's large moments on Mn made several metals' volumes over 5% too large in our tests."], "caution": "The crystal's structure or ground state is in some doubt; see the notes after the results.", "structure": {"cell": {"a": 3.387, "c": 8.754}, "sites": [["Mn", "2a", 0, 0, 0], ["Au", "4e", 0, 0, 0.3396]], "relaxed_in": "r²SCAN", "starting_structure": "a calculated one from the Materials Project", "slab": {"atoms": 12, "thickness_A": 17.5, "surface_cell": {"a": 3.39, "b": 3.39, "gamma": 90.0}}}, "values": {"surface_energy_J_per_m2": 1.36, "work_function_eV": 4.7, "tensile_surface_stress_averaged_over_directions_N_per_m": 1.9, "outer_atoms_move_out_from_slab_middle_A": {"Au": 0.02}, "moment_within_spheres_of_topmost_atoms_μB": {"Mn": 4.27}, "their_moment_within_spheres_in_the_crystal_μB": {"Mn": 4.15}}, "ground_state": {"method": "r²SCAN", "program": "dft", "energy_above_hull_meV_per_atom": 0, "magnetic_order": "ferromagnetic", "kind_of_order_is_decided_in_this_method": false}, "notes_on_the_results": {"notes": ["The remaining notes are on the crystal's structure and ground state.", "The magnetic order is undecided, since the lowest states are too close to rank with confidence."]}, "run_times": {"this_property": ["The learned potential PET-OMat, first guess at the structure, which DFT may not use (3 atoms): 7 s on 4 vCPUs (Intel Xeon).", "The learned potential PET-OMat, screening and relaxations of candidate slabs, 3 runs (at most 96 atoms): from 21 s (1 face) to 74 s (12 faces) on 16 vCPUs, summing to 2.0 min.", "r²SCAN relaxation in a fixed cell, 2 runs (spin-polarised, cell with vacuum, 4 steps): 36 s (12 atoms, 121 k-points) and 49 s (15 atoms, 64 k-points) on 4 vCPUs.", "r²SCAN relaxation in a fixed cell, 3 runs (spin-polarised, cell with vacuum, 4 steps): from 37 s (12 atoms, 121 k-points) to 3.1 min (24 atoms, 48 k-points) on 16 vCPUs (AMD EPYC), summing to 4.7 min.", "r²SCAN single point, 5 runs (spin-polarised): from 31 s (3 atoms, 4,032 k-points) to 1.9 min (12 atoms, 256 k-points, cell with vacuum) on 4 vCPUs, summing to 5.3 min.", "r²SCAN single point, 4 runs (spin-polarised): from 32 s (6 atoms, 1,848 k-points) to 2.8 min (24 atoms, 88 k-points, cell with vacuum) on 16 vCPUs (AMD EPYC), summing to 5.0 min.", "Together these used 3.6 vCPU-hours.", "These runs were for 5 cuts of its faces together."]}}